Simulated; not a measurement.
{"formula": "Mn2Pt3Ga", "space_group": "C2/m", "property": "plasma frequency and Fermi velocity", "method": {"name": "r²SCAN", "program": "The DFT code and BoltzTraP2 26.3.1", "known_error": "In our tests on 28 metals, its plasma frequencies missed the measured ones by 13% in the median and were mostly too high, most of all in the magnets Fe and FeSn, at 1.7 and 2.6 times the measured."}, "notes": ["BoltzTraP2 interpolated the bands from 5102 irreducible k-points. The sums over the Fermi surface are at 300 K, without spin–orbit coupling. The plasma frequency is Drude's, unscreened. All electrons are taken to have one mean free path λ, which isn't calculated. Correlations that make electrons heavier are left out.", "These are the figures of the magnetic order that is given, and can change much with that order.", "The remaining notes are on the crystal's structure and ground state.", "r²SCAN can give a metal moments that are too large, or that the real one lacks, and can choose the wrong order.", "r²SCAN's large moments on Mn made several metals' volumes over 5% too large in our tests."], "caution": "The crystal's structure or ground state is in some doubt; see the notes after the results.", "values": {"plasma_frequency_eV": 4.73, "rms_fermi_velocity_1e5_m_per_s": 7.19, "resistivity_times_mean_free_path_1e-16_ohm_m2": 16.7, "lowest_plasma_frequency_eV": 3.49, "highest_plasma_frequency_eV": 6.42, "resistivity_times_mean_free_path_along_best_axis_1e-16_ohm_m2": 9.33, "resistivity_times_mean_free_path_along_worst_axis_1e-16_ohm_m2": 29.4, "spin_polarisation_of_current_percent": 28}, "structure": {"cell": {"a": 8.305, "b": 4.017, "c": 10.829, "beta": 77.35}, "sites": [["Mn", "2a", 0, 0, 0], ["Mn", "2c", 0, 0, 0.5], ["Mn", "4i", 0.3394, 0, 0.1622], ["Pt", "4i", 0.0043, 0, 0.2523], ["Pt", "4i", 0.3309, 0, 0.9142], ["Pt", "4i", 0.3322, 0, 0.4156], ["Ga", "4i", 0.3301, 0, 0.6673]], "relaxed_in": "r²SCAN", "starting_structure": "a calculated one from the Alexandria database"}, "ground_state": {"method": "r²SCAN", "program": "dft", "energy_above_hull_meV_per_atom": 23, "magnetic_order": "ferrimagnetic"}, "notes_on_the_results": {"notes": ["The plasma frequency is 6.42 eV at 22° from a, 3.71 along b and 3.49 at 7° from [10−1], with a root mean square of 4.73.", "The resistivity times λ is 9.33 × 10⁻¹⁶ Ω m² at 22° from a, 26.1 along b and 29.4 at 8° from [10−1], with a harmonic mean of 16.7.", "The mean plasma frequency is 3.78 eV for the majority spin and 2.84 eV for the minority spin, which add in squares. In these sums the two spins have 0.12 and 0.13 states per eV and atom, with root-mean-square velocities of 8.30 and 5.98 × 10⁵ m/s. With one relaxation time, the current's spin polarisation is 28%, in favour of the majority spin.", "The remaining notes are on the crystal's structure and ground state.", "The crystal's relaxation moved far from the starting structure.", "Against the structure on which the magnetic orders were first compared, the lowest one's relaxation strains the crystal by up to 12.1% and shifts atoms by up to 0.07 Å."]}, "run_times": {"this_property": ["r²SCAN single point with band energies, 23 runs (12 atoms, 528 k-points, spin-polarised): from 42 s (bands at 392 k-points) to 2.4 min (bands at 393 k-points) on 16 vCPUs, summing to 40 min.", "BoltzTraP2, band interpolation and Boltzmann transport, 3 runs (12 atoms, 13 bands): from 9 s (456 irreducible k-points) to 19 s (1,577 irreducible k-points) on 4 vCPUs (AMD EPYC), summing to 42 s.", "BoltzTraP2, band interpolation and Boltzmann transport (12 atoms, 13 bands, 5,102 irreducible k-points): 61 s on 32 vCPUs (AMD EPYC).", "Together these used 11 vCPU-hours."]}}